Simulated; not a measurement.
{"subject": "A step of wet etching: the Si–N bond of Si(NH₂)₃–NHSiF₃, attacked in water by H₃O⁺ (hydrolysis), with 3 further water molecules", "context": "The cluster is a free molecule that stands for one site of silicon nitride, with no lattice to hold it. The etchant is met in acid baths. Clusters and etchants are crossed systematically, so this needn't be a workable etch, and one step's rate isn't a film's etch rate.", "cluster_smiles": "N[Si:1](N)(N)[NH:2][Si](F)(F)F", "etchant_smiles": "[OH3+:3]", "numbered_atoms": "1 is the centre, 2 leaves it, and 3 or an atom like it attacks. Protons on N, O, S and halogens are free to move, so the names are of the starting forms.", "total_charge": 1, "method": {"search": "A learned potential (OrbMol-v2), with a correction for the solvent that we fitted to DFT, searched at random for the complexes, intermediates and saddles, with protons passing directly or by way of the other molecules. It kept only paths on which the named etchant breaks the named bond, though a water may bind the centre too, and which leave the cluster's other bonds whole. So an attack by another of the molecules, on another bond or on a capping group may be faster. Most of that search ran on a quicker network that we taught to copy the potential, which then refined the lowest. All structures are closed shells, so no path by way of radicals, or of the solid's own electrons and holes, was searched.", "structures_and_vibrations": "B3LYP-D4 in PySCF, in a C-PCM continuum of water with SMD's radii (but at least 2 Å for metals), then converged the lowest candidates, followed each saddle downhill to both its ends by relaxations in short steps, and gave the vibrations, by differences of its forces. Its basis is def2-SVP on H to F, and def2-TZVP on heavier atoms without the main groups' f functions, with diffuse functions on N, chalcogens and halogens. Every structure, vibration and energy here is from DFT or beyond. ", "energies": "Final energies are single points by PySCF, in the def2-TZVPD basis with density fitting, in SMD's continuum of water at 25 °C, with SMD18's radii for Br and I and at least 2 Å for each metal. Elements past Kr have def2's scalar-relativistic core potentials, and there is no other relativity, no spin–orbit coupling and no counterpoise correction. The second continuum is C-PCM, with 1.2 times the van der Waals radii (1.32 Å for H, and at least 2.4 Å for metals) and no surface tensions. The values in a vacuum are on the same structures. There most ions with two or more negative charges don't bind their last electrons, which only the basis holds in. CCSD(T) is a composite estimate of its basis limit in a vacuum, with ωB97M-V's solvation energy added: Hartree–Fock in quadruple zeta, MP2's correlation extrapolated from triple and quadruple zeta (both by PySCF), and Psi4's DLPNO-CCSD(T) less its local MP2 in triple zeta, with its normal cut-offs, but for a tight one on pairs and looser ones on triples. The bases are jun-cc-pV(n+d)Z for H, B to F and Al to Cl, cc-pwCVnZ for the d block, and aug-cc-pwCVnZ less its highest diffuse shell for the heavier p block, with core potentials from Cu on. The d block's outer cores and the heavier p block's d shells are correlated, and other cores are frozen. On 14 small reactions of ours, the local approximation was 0.014 eV (0.6% of their mean size) from canonical CCSD(T) on average, and at most 0.04 eV (3%), and bound every complex a little too weakly.", "charges_and_bond_orders": "Charges, Wiberg's bond orders (both in intrinsic atomic orbitals) and frontier levels are ωB97M-V's in SMD. Atoms are numbered by their lines in that point's own structure, and angles are in degrees.", "free_energies": "A free energy adds to each method's energy the zero-point and thermal terms of a rigid rotor and harmonic oscillator, with Grimme's free-rotor entropy for soft modes, at 1 mol/L. Each state is the lowest arrangement that was found for it, with no symmetry number or entropy of conformers, so values are for one bond. Changes of conformer and of hydrogen bonds, the moves of protons away from an intermediate's centre or within the reactants' and products' complexes, and a metal's uptake of water are all taken to be fast.", "barriers_and_rates": "The barrier is the largest rise in free energy along the path, from the separate reactants, their complex, or any intermediate that is reached before that rise's top. B3LYP-D4, with estimated thermal terms, judges which minima off the path are so reached. But where such a minimum seemed deep enough to raise the barrier, and its way in lay within about 30 kJ/mol of that top, ωB97M-V at 25 °C settles it for all methods. Every method's barrier is along the path that is lowest by ωB97M-V, which needn't be its own lowest. Rates are Eyring's, with no tunnelling or recrossing. The continuum is that of pure water at 25 °C at every temperature, which is a rough stand-in for a hot or concentrated bath, and its own entropy is counted in the energy. Bringing molecules together costs a gas's entropy here, so a barrier from the separate reactants probably grows too fast with temperature, by roughly 15 kJ/mol in 100 K, and these rates give no reliable activation energy."}, "known_errors": "These calculations missed their check against measurements, in every method. On 31 measured rates of molecules in water, ωB97M-V's barriers are 13 kJ/mol (17%) off on average, which is over a hundredfold in rate. It orders 49 of 53 clearly different pairs of molecules' rates rightly, but its differences are about as far off as the measured ones are large. Against 19 etch rates of Si, Ge and their compounds, each taken as one site's barrier, it's 27 kJ/mol (30%) off, and orders only 16 of 21 clear pairs rightly, so it doesn't predict selectivities. Its 22 activation energies are 30 kJ/mol (51%) too low on average. No molecule tested an oxidation, fluoride's attack on Si, or any bond of Si or Ge but Si–O, and nothing tested HfO₂, ZrO₂, a low-k film or any III–V compound but AlN. For Si–N bonds, ωB97M-V's barriers are 38 kJ/mol (40%) too low on average against six etch rates of silicon nitride, and they wrongly make it faster than silica in dilute HF. Water's own path also runs in such a bath, so a barrier above water's doesn't mean that this etchant slows the step. In our own tests, three new searches in place of the one, with an earlier and less thorough way of following them up, moved 102 barriers by 4 kJ/mol (6%) on average, 13 of them by over 10, and by at most 26. Converging and vibrating the structures again in a triple-zeta basis on every atom moved 21 smaller cases' barriers by 1.2 kJ/mol (1.4%) on average, and by at most 4. The forces leave out the grid's response. Adding it, on a finer grid, moved 34 structures' free energies by 0.3 kJ/mol on average (0.4% of a typical barrier), and by at most 3.", "separate_reactants": {"about": "The zero of every level is the cluster alone at 1 mol/L, and the etchant together with its waters at 1 mol/L, each in the continuum.", "cluster": {"centre": "Si2", "centre's_charge": 1.75, "centre's_neighbours": [{"atoms": "Si2–N5", "group": "NH(Si), which leaves", "length_ang": 1.757, "bond_order": 0.67, "charge": -1.23, "hydrogen_bonds_accepted": 0}, {"atoms": "Si2–N1", "group": "NH₂", "length_ang": 1.707, "bond_order": 0.84, "charge": -1.05, "hydrogen_bonds_accepted": 0, "angle_from_the_leaving_atom": 119}, {"atoms": "Si2–N3", "group": "NH₂", "length_ang": 1.72, "bond_order": 0.79, "charge": -1.05, "hydrogen_bonds_accepted": 0, "angle_from_the_leaving_atom": 101}, {"atoms": "Si2–N4", "group": "NH₂", "length_ang": 1.71, "bond_order": 0.83, "charge": -1.05, "hydrogen_bonds_accepted": 0, "angle_from_the_leaving_atom": 103}], "highest_filled_eV": -9.478, "lowest_empty_eV": 0.656}, "etchant_with_its_waters": {"molecules": "H₃O⁺ + 3 H₂O", "highest_filled_eV": -12.24, "imaginary_modes_counted_as_real_per_cm": ["30i"]}}, "mechanism": "associative: the centre takes a new group, and the bond breaks afterwards", "lowest_path_found": [{"point": "the reactants' complex", "molecules": "Si₂H₈N₄F₃⁺ + 4 H₂O", "free_energy_at_25_C_kJ_per_mol": {"ωB97M-V": -16.9, "PBE0-D3(BJ)": -20.8, "r²SCAN-D4": -18.2, "LC-ωPBE-D3(BJ)": -18.4, "ωB97M-V in C-PCM": -21.1}, "energy_without_thermal_terms_by_ωB97M-V_kJ_per_mol": -79.2, "centre": "Si2", "centre's_charge": 1.8, "centre's_neighbours": [{"atoms": "Si2–N5", "group": "NH(Si), which leaves", "length_ang": 1.723, "bond_order": 0.73, "charge": -1.24, "hydrogen_bonds_accepted": 0}, {"atoms": "Si2–N1", "group": "NH₃", "length_ang": 1.833, "bond_order": 0.55, "charge": -0.81, "hydrogen_bonds_accepted": 0, "angle_from_the_leaving_atom": 104}, {"atoms": "Si2–N3", "group": "NH₂", "length_ang": 1.681, "bond_order": 0.9, "charge": -1.04, "hydrogen_bonds_accepted": 0, "angle_from_the_leaving_atom": 109}, {"atoms": "Si2–N4", "group": "NH₂", "length_ang": 1.683, "bond_order": 0.89, "charge": -1.04, "hydrogen_bonds_accepted": 0, "angle_from_the_leaving_atom": 115}], "imaginary_modes_counted_as_real_per_cm": ["7i"]}, {"point": "saddle 1", "what": "Between the two ends of its descents, Si2–O13 forms.", "unstable_mode_per_cm": "12, which isn't imaginary", "that_mode_mostly_changes": ["Si2–O13"], "free_energy_at_25_C_kJ_per_mol": {"ωB97M-V": 4.6, "PBE0-D3(BJ)": 4.1, "r²SCAN-D4": 3.3, "LC-ωPBE-D3(BJ)": 5.4, "ωB97M-V in C-PCM": 0.2}, "energy_without_thermal_terms_by_ωB97M-V_kJ_per_mol": -69.6, "centre": "Si2", "centre's_charge": 1.77, "centre's_neighbours": [{"atoms": "Si2–N5", "group": "NH(Si), which leaves", "length_ang": 1.714, "bond_order": 0.76, "charge": -1.23, "hydrogen_bonds_accepted": 0}, {"atoms": "Si2–N1", "group": "NH₂", "length_ang": 1.691, "bond_order": 0.88, "charge": -1.03, "hydrogen_bonds_accepted": 0, "angle_from_the_leaving_atom": 111}, {"atoms": "Si2–N3", "group": "NH₂", "length_ang": 1.713, "bond_order": 0.82, "charge": -1.01, "hydrogen_bonds_accepted": 1, "angle_from_the_leaving_atom": 112}, {"atoms": "Si2–N4", "group": "NH₃", "length_ang": 1.869, "bond_order": 0.54, "charge": -0.77, "hydrogen_bonds_accepted": 0, "angle_from_the_leaving_atom": 104}, {"atoms": "Si2–O13", "group": "OH₂", "length_ang": 2.714, "bond_order": 0.09, "charge": -0.79, "hydrogen_bonds_accepted": 0, "angle_from_the_leaving_atom": 80}]}, {"point": "intermediate 1", "what": "an adduct", "molecules": "Si₂H₁₀N₄OF₃⁺ + 3 H₂O", "free_energy_at_25_C_kJ_per_mol": {"ωB97M-V": -21.6, "PBE0-D3(BJ)": -22.7, "r²SCAN-D4": -27.6, "LC-ωPBE-D3(BJ)": -24.7, "ωB97M-V in C-PCM": -19.5}, "energy_without_thermal_terms_by_ωB97M-V_kJ_per_mol": -101.4, "centre": "Si2", "centre's_charge": 1.73, "centre's_neighbours": [{"atoms": "Si2–N5", "group": "NH(Si), which leaves", "length_ang": 1.762, "bond_order": 0.68, "charge": -1.21, "hydrogen_bonds_accepted": 0}, {"atoms": "Si2–N1", "group": "NH₂", "length_ang": 1.708, "bond_order": 0.84, "charge": -1.04, "hydrogen_bonds_accepted": 0, "angle_from_the_leaving_atom": 121}, {"atoms": "Si2–N3", "group": "NH₂", "length_ang": 1.744, "bond_order": 0.76, "charge": -1.01, "hydrogen_bonds_accepted": 1, "angle_from_the_leaving_atom": 115}, {"atoms": "Si2–N4", "group": "NH₃", "length_ang": 1.968, "bond_order": 0.45, "charge": -0.77, "hydrogen_bonds_accepted": 0, "angle_from_the_leaving_atom": 90}, {"atoms": "Si2–O13", "group": "OH₂", "length_ang": 1.888, "bond_order": 0.41, "charge": -0.71, "hydrogen_bonds_accepted": 0, "angle_from_the_leaving_atom": 87}]}, {"point": "saddle 2", "what": "Between the two ends of its descents, H21 moves from O10 to O11, H25 moves from O11 to N3 and H29 moves from O13 to O10.", "unstable_mode_per_cm": "673i", "that_mode_mostly_changes": ["O11–H21", "O10–H21"], "free_energy_at_25_C_kJ_per_mol": {"ωB97M-V": -4.3, "PBE0-D3(BJ)": -11.6, "r²SCAN-D4": -21.3, "LC-ωPBE-D3(BJ)": -9.0, "ωB97M-V in C-PCM": -4.0}, "energy_without_thermal_terms_by_ωB97M-V_kJ_per_mol": -77.0, "centre": "Si2", "centre's_charge": 1.74, "centre's_neighbours": [{"atoms": "Si2–N5", "group": "NH(Si), which leaves", "length_ang": 1.767, "bond_order": 0.67, "charge": -1.21, "hydrogen_bonds_accepted": 0}, {"atoms": "Si2–N1", "group": "NH₂", "length_ang": 1.716, "bond_order": 0.84, "charge": -1.04, "hydrogen_bonds_accepted": 0, "angle_from_the_leaving_atom": 122}, {"atoms": "Si2–N3", "group": "NH₂", "length_ang": 1.775, "bond_order": 0.69, "charge": -0.98, "hydrogen_bonds_accepted": 1, "angle_from_the_leaving_atom": 115}, {"atoms": "Si2–N4", "group": "NH₃", "length_ang": 2.033, "bond_order": 0.4, "charge": -0.77, "hydrogen_bonds_accepted": 0, "angle_from_the_leaving_atom": 87}, {"atoms": "Si2–O13", "group": "OH", "length_ang": 1.772, "bond_order": 0.54, "charge": -0.86, "hydrogen_bonds_accepted": 1, "angle_from_the_leaving_atom": 88}], "other_changing_bonds": [{"atoms": "N3–H25", "length_ang": 1.603, "bond_order": 0.21}, {"atoms": "O10–H21", "length_ang": 1.184, "bond_order": 0.45}, {"atoms": "O10–H29", "length_ang": 1.035, "bond_order": 0.64}, {"atoms": "O11–H21", "length_ang": 1.242, "bond_order": 0.39}, {"atoms": "O11–H25", "length_ang": 1.048, "bond_order": 0.63}, {"atoms": "O13–H29", "length_ang": 1.521, "bond_order": 0.19}]}, {"point": "intermediate 2", "what": "an adduct", "molecules": "Si₂H₁₀N₄OF₃⁺ + 3 H₂O", "free_energy_at_25_C_kJ_per_mol": {"ωB97M-V": -67.2, "PBE0-D3(BJ)": -68.2, "r²SCAN-D4": -73.3, "LC-ωPBE-D3(BJ)": -70.4, "ωB97M-V in C-PCM": -70.6}, "energy_without_thermal_terms_by_ωB97M-V_kJ_per_mol": -152.4, "centre": "Si2", "centre's_charge": 1.76, "centre's_neighbours": [{"atoms": "Si2–N5", "group": "NH(Si), which leaves", "length_ang": 1.764, "bond_order": 0.64, "charge": -1.24, "hydrogen_bonds_accepted": 0}, {"atoms": "Si2–N1", "group": "NH₃", "length_ang": 1.969, "bond_order": 0.44, "charge": -0.76, "hydrogen_bonds_accepted": 0, "angle_from_the_leaving_atom": 93}, {"atoms": "Si2–N3", "group": "NH₂", "length_ang": 1.701, "bond_order": 0.89, "charge": -1.03, "hydrogen_bonds_accepted": 0, "angle_from_the_leaving_atom": 120}, {"atoms": "Si2–N4", "group": "NH₃", "length_ang": 1.989, "bond_order": 0.43, "charge": -0.76, "hydrogen_bonds_accepted": 0, "angle_from_the_leaving_atom": 92}, {"atoms": "Si2–O11", "group": "OH", "length_ang": 1.658, "bond_order": 0.72, "charge": -0.89, "hydrogen_bonds_accepted": 1, "angle_from_the_leaving_atom": 110}]}, {"point": "saddle 3", "what": "Between the two ends of its descents, Si2–O12 forms.", "unstable_mode_per_cm": "83i", "that_mode_mostly_changes": ["Si2–O12"], "free_energy_at_25_C_kJ_per_mol": {"ωB97M-V": -18.9, "PBE0-D3(BJ)": -18.1, "r²SCAN-D4": -23.3, "LC-ωPBE-D3(BJ)": -20.8, "ωB97M-V in C-PCM": -17.7}, "energy_without_thermal_terms_by_ωB97M-V_kJ_per_mol": -106.5, "centre": "Si2", "centre's_charge": 1.76, "centre's_neighbours": [{"atoms": "Si2–N5", "group": "NH(Si), which leaves", "length_ang": 1.752, "bond_order": 0.68, "charge": -1.23, "hydrogen_bonds_accepted": 0}, {"atoms": "Si2–N1", "group": "NH₃", "length_ang": 1.948, "bond_order": 0.46, "charge": -0.75, "hydrogen_bonds_accepted": 0, "angle_from_the_leaving_atom": 97}, {"atoms": "Si2–N3", "group": "NH₃", "length_ang": 2.001, "bond_order": 0.43, "charge": -0.76, "hydrogen_bonds_accepted": 0, "angle_from_the_leaving_atom": 96}, {"atoms": "Si2–N4", "group": "NH₂", "length_ang": 1.769, "bond_order": 0.73, "charge": -0.99, "hydrogen_bonds_accepted": 1, "angle_from_the_leaving_atom": 105}, {"atoms": "Si2–O11", "group": "OH", "length_ang": 1.677, "bond_order": 0.72, "charge": -0.89, "hydrogen_bonds_accepted": 0, "angle_from_the_leaving_atom": 106}, {"atoms": "Si2–O12", "group": "OH₂", "length_ang": 2.821, "bond_order": 0.08, "charge": -0.8, "hydrogen_bonds_accepted": 0, "angle_from_the_leaving_atom": 178}]}, {"point": "intermediate 3", "what": "an adduct", "molecules": "Si₂H₁₂N₄O₂F₃⁺ + 2 H₂O", "free_energy_at_25_C_kJ_per_mol": {"ωB97M-V": -32.2, "PBE0-D3(BJ)": -32.2, "r²SCAN-D4": -39.3, "LC-ωPBE-D3(BJ)": -36.8, "ωB97M-V in C-PCM": -31.0}, "energy_without_thermal_terms_by_ωB97M-V_kJ_per_mol": -128.9, "centre": "Si2", "centre's_charge": 1.73, "centre's_neighbours": [{"atoms": "Si2–N5", "group": "NH(Si), which leaves", "length_ang": 1.801, "bond_order": 0.62, "charge": -1.21, "hydrogen_bonds_accepted": 0}, {"atoms": "Si2–N1", "group": "NH₃", "length_ang": 1.968, "bond_order": 0.44, "charge": -0.75, "hydrogen_bonds_accepted": 0, "angle_from_the_leaving_atom": 93}, {"atoms": "Si2–N3", "group": "NH₃", "length_ang": 1.978, "bond_order": 0.44, "charge": -0.74, "hydrogen_bonds_accepted": 0, "angle_from_the_leaving_atom": 92}, {"atoms": "Si2–N4", "group": "NH₂", "length_ang": 1.803, "bond_order": 0.67, "charge": -0.99, "hydrogen_bonds_accepted": 1, "angle_from_the_leaving_atom": 97}, {"atoms": "Si2–O11", "group": "OH", "length_ang": 1.738, "bond_order": 0.6, "charge": -0.91, "hydrogen_bonds_accepted": 0, "angle_from_the_leaving_atom": 90}, {"atoms": "Si2–O12", "group": "OH₂", "length_ang": 1.951, "bond_order": 0.38, "charge": -0.7, "hydrogen_bonds_accepted": 0, "angle_from_the_leaving_atom": 177}]}, {"point": "saddle 4", "what": "Between the two ends of its descents, H19 moves from O13 to N4, H21 moves from O10 to O13 and H29 moves from O12 to O10.", "unstable_mode_per_cm": "357i", "that_mode_mostly_changes": ["O13–H21", "O10–H21", "N4–H19", "O12–H29"], "free_energy_at_25_C_kJ_per_mol": {"ωB97M-V": -20.1, "PBE0-D3(BJ)": -28.3, "r²SCAN-D4": -39.0, "LC-ωPBE-D3(BJ)": -29.8, "ωB97M-V in C-PCM": -17.1}, "energy_without_thermal_terms_by_ωB97M-V_kJ_per_mol": -109.0, "centre": "Si2", "centre's_charge": 1.73, "centre's_neighbours": [{"atoms": "Si2–N5", "group": "NH(Si), which leaves", "length_ang": 1.823, "bond_order": 0.6, "charge": -1.21, "hydrogen_bonds_accepted": 0}, {"atoms": "Si2–N1", "group": "NH₃", "length_ang": 1.992, "bond_order": 0.43, "charge": -0.74, "hydrogen_bonds_accepted": 0, "angle_from_the_leaving_atom": 91}, {"atoms": "Si2–N3", "group": "NH₃", "length_ang": 1.984, "bond_order": 0.43, "charge": -0.75, "hydrogen_bonds_accepted": 0, "angle_from_the_leaving_atom": 91}, {"atoms": "Si2–N4", "group": "NH₂", "length_ang": 1.832, "bond_order": 0.63, "charge": -0.95, "hydrogen_bonds_accepted": 1, "angle_from_the_leaving_atom": 95}, {"atoms": "Si2–O11", "group": "OH", "length_ang": 1.775, "bond_order": 0.55, "charge": -0.9, "hydrogen_bonds_accepted": 0, "angle_from_the_leaving_atom": 84}, {"atoms": "Si2–O12", "group": "OH", "length_ang": 1.791, "bond_order": 0.53, "charge": -0.84, "hydrogen_bonds_accepted": 1, "angle_from_the_leaving_atom": 176}], "other_changing_bonds": [{"atoms": "N4–H19", "length_ang": 1.535, "bond_order": 0.26}, {"atoms": "O10–H21", "length_ang": 1.108, "bond_order": 0.53}, {"atoms": "O10–H29", "length_ang": 1.07, "bond_order": 0.58}, {"atoms": "O12–H29", "length_ang": 1.415, "bond_order": 0.26}, {"atoms": "O13–H19", "length_ang": 1.072, "bond_order": 0.6}, {"atoms": "O13–H21", "length_ang": 1.344, "bond_order": 0.31}]}, {"point": "intermediate 4", "what": "an adduct", "molecules": "Si₂H₁₂N₄O₂F₃⁺ + 2 H₂O", "free_energy_at_25_C_kJ_per_mol": {"ωB97M-V": -105.9, "PBE0-D3(BJ)": -103.0, "r²SCAN-D4": -109.7, "LC-ωPBE-D3(BJ)": -111.5, "ωB97M-V in C-PCM": -104.7}, "energy_without_thermal_terms_by_ωB97M-V_kJ_per_mol": -203.1, "centre": "Si2", "centre's_charge": 1.75, "centre's_neighbours": [{"atoms": "Si2–N5", "group": "NH(Si), which leaves", "length_ang": 1.809, "bond_order": 0.61, "charge": -1.21, "hydrogen_bonds_accepted": 0}, {"atoms": "Si2–N1", "group": "NH₃", "length_ang": 1.983, "bond_order": 0.44, "charge": -0.75, "hydrogen_bonds_accepted": 0, "angle_from_the_leaving_atom": 92}, {"atoms": "Si2–N3", "group": "NH₃", "length_ang": 1.967, "bond_order": 0.45, "charge": -0.75, "hydrogen_bonds_accepted": 0, "angle_from_the_leaving_atom": 92}, {"atoms": "Si2–N4", "group": "NH₃", "length_ang": 1.954, "bond_order": 0.47, "charge": -0.76, "hydrogen_bonds_accepted": 0, "angle_from_the_leaving_atom": 175}, {"atoms": "Si2–O11", "group": "OH", "length_ang": 1.721, "bond_order": 0.62, "charge": -0.95, "hydrogen_bonds_accepted": 0, "angle_from_the_leaving_atom": 97}, {"atoms": "Si2–O12", "group": "OH", "length_ang": 1.764, "bond_order": 0.55, "charge": -0.87, "hydrogen_bonds_accepted": 1, "angle_from_the_leaving_atom": 87}]}, {"point": "saddle 5", "what": "Between the two ends of its descents, Si2–N5 breaks and H19 moves from N4 to N5.", "unstable_mode_per_cm": "108i", "that_mode_mostly_changes": ["Si2–N5"], "free_energy_at_25_C_kJ_per_mol": {"ωB97M-V": 3.9, "PBE0-D3(BJ)": 2.3, "r²SCAN-D4": -10.2, "LC-ωPBE-D3(BJ)": 4.2, "ωB97M-V in C-PCM": 3.6}, "energy_without_thermal_terms_by_ωB97M-V_kJ_per_mol": -92.6, "centre": "Si2", "centre's_charge": 1.81, "centre's_neighbours": [{"atoms": "Si2–N5", "group": "NH(Si), which leaves", "length_ang": 2.892, "bond_order": 0.1, "charge": -1.25, "hydrogen_bonds_accepted": 1}, {"atoms": "Si2–N1", "group": "NH₃", "length_ang": 1.918, "bond_order": 0.49, "charge": -0.76, "hydrogen_bonds_accepted": 0, "angle_from_the_leaving_atom": 88}, {"atoms": "Si2–N3", "group": "NH₃", "length_ang": 1.927, "bond_order": 0.5, "charge": -0.77, "hydrogen_bonds_accepted": 0, "angle_from_the_leaving_atom": 86}, {"atoms": "Si2–N4", "group": "NH₃", "length_ang": 1.901, "bond_order": 0.51, "charge": -0.76, "hydrogen_bonds_accepted": 0, "angle_from_the_leaving_atom": 68}, {"atoms": "Si2–O11", "group": "OH", "length_ang": 1.661, "bond_order": 0.72, "charge": -0.92, "hydrogen_bonds_accepted": 0, "angle_from_the_leaving_atom": 169}, {"atoms": "Si2–O12", "group": "OH", "length_ang": 1.641, "bond_order": 0.78, "charge": -0.91, "hydrogen_bonds_accepted": 0, "angle_from_the_leaving_atom": 77}]}, {"point": "the products' complex", "molecules": "SiH₁₀N₃O₂⁺ + SiH₂NF₃ + 2 H₂O", "free_energy_at_25_C_kJ_per_mol": {"ωB97M-V": -102.4, "PBE0-D3(BJ)": -100.4, "r²SCAN-D4": -110.4, "LC-ωPBE-D3(BJ)": -101.5, "ωB97M-V in C-PCM": -106.4}, "energy_without_thermal_terms_by_ωB97M-V_kJ_per_mol": -195.5, "centre": "Si2", "centre's_charge": 1.79, "centre's_neighbours": [{"atoms": "Si2–N5", "group": "NH₂(Si), which leaves", "length_ang": 3.636, "bond_order": 0, "charge": -1.06, "hydrogen_bonds_accepted": 1}, {"atoms": "Si2–N1", "group": "NH₃", "length_ang": 1.953, "bond_order": 0.46, "charge": -0.76, "hydrogen_bonds_accepted": 0}, {"atoms": "Si2–N3", "group": "NH₂", "length_ang": 1.726, "bond_order": 0.78, "charge": -1.03, "hydrogen_bonds_accepted": 1}, {"atoms": "Si2–N4", "group": "NH₃", "length_ang": 1.974, "bond_order": 0.44, "charge": -0.76, "hydrogen_bonds_accepted": 0}, {"atoms": "Si2–O11", "group": "OH", "length_ang": 1.668, "bond_order": 0.72, "charge": -0.91, "hydrogen_bonds_accepted": 0}, {"atoms": "Si2–O12", "group": "OH", "length_ang": 1.655, "bond_order": 0.73, "charge": -0.92, "hydrogen_bonds_accepted": 0}]}], "net_reaction": {"about": "That bond's reaction with the neutral reagent, between separate molecules in the continuum with no explicit water, each at 1 mol/L but for water, which is pure. Against eight measured equilibria, ωB97M-V's net reactions are 28 kJ/mol (109%) too favourable for the four in which HF replaces a borate's OH, and 6 (47%) off on average for the rest.", "smiles": "N[Si](N)(N)N[Si](F)(F)F + O >> N[Si](F)(F)F + N[Si](N)(N)O", "free_energy_at_25_C_kJ_per_mol": {"ωB97M-V": -38.8, "PBE0-D3(BJ)": -36.0, "r²SCAN-D4": -40.6, "LC-ωPBE-D3(BJ)": -35.6, "CCSD(T)": -38.8, "ωB97M-V in C-PCM": -42.6}, "energy_without_thermal_terms_by_ωB97M-V_kJ_per_mol": -18.6}, "other_saddles_or_held_points": {"about": "These are the structures' own B3LYP-D4 energies, with no thermal terms, above the reactants' complex. None is on the paths above.", "list": [{"between": ["intermediate 2", "a side reaction's product"], "is_a_saddle": true, "energy_kJ_per_mol": -16.1, "changing_bonds_ang": ["Si–O 2.40", "N–Si 2.83"]}, {"between": ["the products' complex", "a side reaction's product"], "is_a_saddle": true, "energy_kJ_per_mol": 5.1, "changing_bonds_ang": ["Si–N 2.48"]}, {"between": ["intermediate 4", "a side reaction's product"], "is_a_saddle": true, "energy_kJ_per_mol": 12.9, "changing_bonds_ang": ["N–H 1.08", "Si–O 2.64", "O–H 1.17", "O–H 1.27", "O–H 1.67"]}, {"between": ["the products' complex", "an adduct"], "is_a_saddle": true, "energy_kJ_per_mol": 12.9, "changing_bonds_ang": ["Si–N 2.50"]}, {"between": ["intermediate 2", "an adduct"], "is_a_saddle": true, "energy_kJ_per_mol": 34.0, "changing_bonds_ang": ["N–H 1.39", "O–H 1.50", "O–H 1.15", "O–H 1.04"]}]}, "starts_in_the_search": 9375, "doubts": ["Some of these results are doubtful; see the notes after them."], "series": ["Si(NH₂)₃ bound to N, in which what changes is the group that leaves", "Si(NH₂)₃–NHSiF₃ with each etchant"], "structures_ang": {"the separate cluster": ["N 0.958 1.540 -1.154", "Si -0.173 0.371 -0.635", "N -1.023 1.132 0.652", "N -0.908 -0.220 -2.062", "N 0.402 -1.086 0.161", "Si 0.631 -1.305 1.794", "F -0.702 -1.359 2.674", "F 1.518 -0.186 2.509", "F 1.370 -2.691 2.084", "H 1.450 2.126 -0.484", "H 1.519 1.382 -1.987", "H -1.227 2.128 0.588", "H -1.792 0.649 1.112", "H -1.236 0.429 -2.774", "H -1.487 -1.055 -2.037", "H 0.701 -1.854 -0.442"], "the reactants' complex": ["N 1.141 1.253 0.560", "Si 1.121 0.492 -1.108", "N 0.778 1.629 -2.298", "N 2.656 -0.188 -1.221", "N -0.179 -0.637 -1.024", "Si -0.133 -2.297 -0.903", "F 0.875 -2.844 0.203", "F -1.573 -2.880 -0.556", "F 0.321 -3.056 -2.231", "O 1.664 -0.797 2.447", "O -2.805 0.671 -1.039", "O -1.060 -1.016 2.447", "O -1.607 1.446 1.298", "H 1.741 2.083 0.620", "H 0.179 1.528 0.855", "H -0.151 1.742 -2.696", "H 1.390 2.415 -2.504", "H 3.187 -0.524 -0.421", "H 3.065 -0.472 -2.108", "H -1.130 -0.231 -1.067", "H 2.004 -1.568 1.967", "H 1.467 0.567 1.284", "H 0.690 -0.958 2.520", "H -2.999 1.310 -1.743", "H -3.606 0.129 -0.960", "H -1.504 -1.087 3.306", "H -1.323 -0.133 2.094", "H -2.066 2.144 1.790", "H -2.143 1.278 0.487"], "saddle 1": ["N -0.340 -1.449 -2.276", "Si -0.700 -0.803 -0.755", "N -0.731 -1.603 0.760", "N -2.541 -0.564 -0.967", "N -0.085 0.791 -0.616", "Si 0.567 1.737 -1.824", "F 0.943 3.175 -1.253", "F 1.901 1.184 -2.499", "F -0.420 1.979 -3.051", "O 2.886 0.664 1.125", "O -1.366 0.110 2.952", "O 0.542 1.806 2.049", "O 1.944 -1.356 -0.498", "H -1.048 -1.925 -2.832", "H 0.593 -1.803 -2.468", "H -1.434 -2.337 0.869", "H 0.166 -1.956 1.092", "H -2.957 -0.071 -0.166", "H -3.062 -1.447 -1.066", "H 0.037 1.178 0.337", "H 3.352 1.337 0.606", "H -1.173 -0.389 3.761", "H 2.096 1.125 1.491", "H 0.392 2.728 2.307", "H -1.187 -0.522 2.209", "H -2.765 -0.002 -1.799", "H -0.143 1.266 2.520", "H 2.218 -2.197 -0.103", "H 2.316 -0.658 0.095"], "intermediate 1": ["N -0.671 -1.856 -1.270", "Si -0.858 -0.503 -0.244", "N -1.060 -0.611 1.484", "N -2.808 -0.537 -0.508", "N -0.797 1.132 -0.898", "Si 0.564 1.985 -1.342", "F 0.115 3.321 -2.101", "F 1.512 2.508 -0.170", "F 1.553 1.257 -2.364", "O 2.050 0.422 2.202", "O -0.270 1.753 2.765", "O 2.793 -1.817 -1.270", "O 1.013 -0.382 -0.022", "H 0.223 -2.276 -1.504", "H -1.435 -2.280 -1.787", "H -1.970 -0.898 1.842", "H -0.344 -1.135 1.987", "H -3.295 0.196 0.021", "H -3.220 -1.428 -0.210", "H -1.676 1.596 -1.131", "H 1.330 1.033 2.505", "H -0.395 2.517 2.182", "H 2.821 0.987 2.038", "H 2.725 -1.739 -2.235", "H -0.680 0.986 2.276", "H -3.076 -0.409 -1.490", "H 2.740 -2.770 -1.093", "H 1.671 -0.967 -0.518", "H 1.444 -0.084 0.855"], "saddle 2": ["N -0.425 -1.948 -1.247", "Si -0.721 -0.539 -0.313", "N -1.104 -0.619 1.418", "N -2.700 -0.788 -0.705", "N -0.869 1.065 -1.040", "Si 0.469 1.989 -1.409", "F -0.030 3.249 -2.275", "F 1.272 2.690 -0.216", "F 1.595 1.338 -2.341", "O 1.869 0.965 2.091", "O -0.388 1.583 2.675", "O 3.008 -1.607 -1.205", "O 0.988 -0.189 -0.004", "H 0.510 -2.304 -1.420", "H -1.138 -2.513 -1.697", "H -2.034 -0.949 1.678", "H -0.431 -1.194 1.930", "H -3.289 -0.086 -0.245", "H -3.046 -1.702 -0.397", "H -1.763 1.424 -1.371", "H 0.814 1.351 2.466", "H -0.585 1.490 3.621", "H 2.408 1.728 1.823", "H 2.923 -1.673 -2.169", "H -0.804 0.751 2.193", "H -2.904 -0.723 -1.708", "H 3.101 -2.526 -0.906", "H 1.676 -0.734 -0.451", "H 1.600 0.470 1.223"], "intermediate 2": ["N 2.424 0.192 0.675", "Si 1.113 -0.831 -0.381", "N 2.395 -1.554 -1.234", "N -0.162 -1.780 -1.577", "N 0.455 -1.621 1.051", "Si -0.781 -1.139 2.049", "F -0.584 0.315 2.673", "F -2.215 -1.054 1.351", "F -0.957 -2.137 3.278", "O -2.189 0.586 -1.525", "O 0.337 0.607 -0.659", "O -2.778 2.249 0.561", "O -0.098 2.867 0.844", "H 1.966 0.785 1.372", "H 3.071 -0.413 1.190", "H 3.377 -1.396 -1.028", "H 2.274 -2.228 -1.985", "H -1.137 -1.529 -1.386", "H -0.007 -1.574 -2.571", "H 0.856 -2.538 1.264", "H -2.379 1.011 -2.374", "H -2.520 1.213 -0.833", "H -0.095 -2.797 -1.474", "H 2.997 0.818 0.099", "H 0.176 2.087 0.305", "H -0.559 0.603 -1.091", "H -3.304 3.040 0.369", "H 0.180 3.639 0.331", "H -1.857 2.578 0.707"], "saddle 3": ["N 1.066 0.478 0.979", "Si -0.611 0.260 0.013", "N -2.338 -0.363 -0.781", "N 0.267 -0.412 -1.368", "N -0.840 1.953 -0.377", "Si -1.585 3.106 0.559", "F -3.095 2.764 0.944", "F -0.890 3.379 1.971", "F -1.620 4.514 -0.185", "O 2.609 -2.527 0.550", "O -1.281 0.056 1.536", "O -0.155 -2.463 0.593", "O 3.016 -0.677 -1.452", "H 1.496 -0.422 1.216", "H 1.755 0.992 0.423", "H -3.176 0.036 -0.342", "H -2.437 -1.383 -0.731", "H 0.176 -1.426 -1.441", "H 2.038 -0.455 -1.451", "H -0.441 2.282 -1.259", "H 2.856 -1.904 -0.178", "H -2.393 -0.119 -1.775", "H -0.077 -0.032 -2.253", "H 0.944 0.985 1.860", "H -2.181 -0.285 1.622", "H -0.429 -2.515 1.520", "H 3.038 -3.367 0.329", "H 3.462 0.122 -1.134", "H 0.826 -2.579 0.612"], "intermediate 3": ["N 1.082 0.473 2.108", "Si 0.199 -0.187 0.478", "N -0.884 -0.776 -1.069", "N 0.946 1.109 -0.528", "N 1.448 -1.449 0.182", "Si 1.339 -2.977 0.814", "F 0.079 -3.866 0.377", "F 1.404 -3.136 2.408", "F 2.592 -3.853 0.316", "O -2.259 2.493 -1.051", "O -0.664 -1.276 1.521", "O -1.188 1.131 0.860", "O -0.322 1.878 -2.817", "H 2.083 0.619 1.952", "H 0.995 -0.190 2.885", "H -0.297 -0.808 -1.907", "H -1.270 -1.718 -0.954", "H 1.915 0.910 -0.780", "H 0.215 1.577 -2.010", "H 2.270 -1.239 -0.382", "H -1.635 2.331 -1.811", "H -1.672 -0.161 -1.295", "H 0.958 2.024 -0.074", "H 0.700 1.364 2.438", "H -1.559 -1.541 1.273", "H -1.887 0.831 1.463", "H -3.113 2.126 -1.329", "H 0.158 2.637 -3.179", "H -1.632 1.674 0.114"], "saddle 4": ["N 1.335 0.516 0.810", "Si -0.472 0.101 0.083", "N -2.281 -0.363 -0.586", "N 0.277 -0.228 -1.556", "N -0.776 1.873 -0.218", "Si -1.390 2.803 1.013", "F -1.480 4.325 0.460", "F -2.903 2.596 1.518", "F -0.522 3.025 2.350", "O 1.864 -2.889 0.078", "O -1.212 0.427 1.663", "O -0.227 -1.623 0.503", "O 2.636 -1.316 -1.621", "H 1.934 -0.308 0.905", "H 1.829 1.169 0.195", "H -2.995 -0.195 0.129", "H -2.364 -1.346 -0.860", "H -0.201 -0.980 -2.057", "H 1.709 -0.779 -1.612", "H -0.596 2.315 -1.117", "H 2.315 -2.237 -0.697", "H -2.540 0.201 -1.399", "H 0.245 0.579 -2.181", "H 1.300 0.962 1.730", "H -0.734 0.142 2.454", "H -0.671 -1.897 1.318", "H 1.668 -3.754 -0.320", "H 3.316 -0.716 -1.275", "H 0.936 -2.401 0.288"], "intermediate 4": ["N -2.459 0.216 -0.574", "Si -0.571 0.669 -0.170", "N 1.325 1.112 0.108", "N -0.121 0.130 -1.993", "N -0.963 1.035 1.558", "Si -0.908 -0.142 2.725", "F -1.334 0.514 4.135", "F -1.922 -1.379 2.601", "F 0.506 -0.811 3.079", "O 2.162 -2.267 0.300", "O -0.842 2.249 -0.795", "O -0.231 -0.982 0.350", "O 2.626 -0.911 -2.056", "H -3.058 0.857 -0.047", "H -2.721 0.332 -1.558", "H 1.855 0.377 0.584", "H 1.380 1.941 0.706", "H -0.722 -0.621 -2.348", "H 0.847 -0.235 -2.076", "H -1.204 1.979 1.856", "H 2.572 -1.447 -1.227", "H 1.846 1.341 -0.743", "H -0.209 0.908 -2.653", "H -2.749 -0.729 -0.303", "H -1.115 2.917 -0.152", "H -0.771 -1.692 -0.025", "H 2.689 -2.000 1.068", "H 2.802 -1.552 -2.760", "H 1.290 -1.809 0.410"], "saddle 5": ["N -1.168 -2.225 0.506", "Si -1.293 -0.353 0.108", "N -1.266 1.559 -0.135", "N -1.014 -0.024 1.959", "N 1.515 -0.131 0.762", "Si 2.376 -1.281 -0.010", "F 3.856 -1.629 0.543", "F 1.718 -2.766 -0.076", "F 2.631 -0.970 -1.569", "O 0.587 1.339 -2.792", "O -2.948 -0.491 0.047", "O -0.544 -0.649 -1.322", "O 1.500 2.231 -0.403", "H -1.726 -2.526 1.313", "H -1.514 -2.758 -0.299", "H -1.820 2.076 0.557", "H -0.308 1.967 -0.125", "H -1.923 0.043 2.438", "H -0.509 0.846 2.157", "H 1.719 -0.041 1.760", "H 1.613 1.327 0.088", "H -1.660 1.807 -1.050", "H -0.479 -0.756 2.439", "H -0.205 -2.547 0.660", "H -3.486 0.268 -0.220", "H -0.139 0.074 -1.865", "H 1.265 0.986 -3.388", "H 2.141 2.851 -0.027", "H 1.082 1.772 -2.056"], "the products' complex": ["N -1.447 0.248 -1.648", "Si -1.525 0.112 0.298", "N -0.935 1.728 0.449", "N -1.622 -0.037 2.264", "N 2.004 0.983 0.384", "Si 2.415 -0.315 1.356", "F 1.488 -0.516 2.639", "F 2.457 -1.729 0.631", "F 3.898 -0.120 1.912", "O 0.509 -2.256 -1.961", "O -3.140 -0.266 0.124", "O -0.428 -1.126 0.351", "O 1.490 0.263 -2.360", "H -1.768 -0.615 -2.098", "H -2.053 0.994 -2.004", "H -1.024 2.243 1.322", "H 1.025 1.323 0.406", "H -1.930 -0.971 2.553", "H -2.260 0.634 2.705", "H 2.657 1.769 0.365", "H 2.135 0.599 -3.000", "H -0.976 2.374 -0.336", "H -0.703 0.100 2.698", "H -0.496 0.426 -2.007", "H -3.675 -0.436 0.912", "H -0.112 -1.559 -0.479", "H 1.184 -2.927 -1.775", "H 1.822 0.529 -1.471", "H 1.009 -1.450 -2.232"]}, "notes_on_the_results": {"doubts": ["For saddle 1: the surface is so flat that the vibrations don't confirm it as a saddle."]}, "run_times": ["search by a learned potential (OrbMol-v2) plus a model of solvation (29 atoms): 848 s on 32 vCPUs (Intel Xeon).", "convergence of saddles, with the descents to their ends, by B3LYP-D4 in C-PCM water, in PySCF, 9 runs (29 atoms): 577 to 2,129 s each on 8 vCPUs (AMD EPYC, Intel Xeon).", "relaxation of the lowest candidates by B3LYP-D4 in C-PCM water, in PySCF, 7 runs (16 to 29 atoms): 146 to 688 s each on 8 vCPUs (AMD EPYC, Intel Xeon).", "vibrations by B3LYP-D4 in C-PCM water, in PySCF, 11 runs (29 atoms): 499 to 949 s each on 32 vCPUs (AMD EPYC, Intel Xeon).", "def2-TZVPD single points in PySCF, in four functionals in SMD water, and in ωB97M-V also in C-PCM and a vacuum, 12 runs (29 atoms): 492 to 835 s each on 8 vCPUs (AMD EPYC, Intel Xeon).", "search by a learned potential (OrbMol-v2) plus a model of solvation, 3 runs (12 to 16 atoms): 99 to 310 s each on 16 vCPUs (AMD EPYC, Intel Xeon).", "vibrations by B3LYP-D4 in C-PCM water, in PySCF (16 atoms): 237 s on 16 vCPUs (AMD EPYC).", "relaxation of the lowest candidates by B3LYP-D4 in C-PCM water, in PySCF, 4 runs (3 to 13 atoms): 17 to 146 s each on 4 vCPUs (AMD EPYC).", "vibrations by B3LYP-D4 in C-PCM water, in PySCF, 4 runs (3 to 13 atoms): 7 to 191 s each on 4 vCPUs (AMD EPYC, Intel Xeon).", "search by a learned potential (OrbMol-v2) plus a model of solvation, 2 runs (3 to 7 atoms): 10 to 131 s each on 4 vCPUs (AMD EPYC).", "def2-TZVPD single points in PySCF, in four functionals in SMD water, and in ωB97M-V also in C-PCM and a vacuum, 5 runs (3 to 16 atoms): 18 to 313 s each on 4 vCPUs (AMD EPYC, Intel Xeon)."]}